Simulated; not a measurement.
{"film": "amorphous In–Ga oxide (In:Ga = 1:5)", "defect": "an oxygen vacancy", "method": "Plane-wave PAW DFT in VASP 6.6.1, with the potentials In_d, Ga_d_GW, Zn, O and H, at 450 eV, in a periodic amorphous cell of about 72 metal atoms, made self-consistent at the one k-point (¼, ¼, ¼). Each run begins with a rough one in PBEsol, which in a charged cell gives a BRMIX warning, as it starts from neutral atoms. Every run is a single point at a structure that r²SCAN relaxed in our DFT code, in a cell that a learned potential had quenched. A defect's structure is a minimum from a search about one site. It needn't be the lowest there, nor its charge the stable one. The cell has one defect for about 100 O, and a uniform background cancels any charge. Its O are matched to the perfect film's by the least movement, which also names any vacant site, and a distance from the defect is from the nearest of that site and its H. r²SCAN and LAK are meta-GGAs, and HSE06 is a screened hybrid. A quadrupole coupling, as NMR sees it, is C_Q = eQV_zz/h, where V_zz is the largest principal value in size of the electric field gradient at the nucleus, with the atoms at rest and no spin. η is that tensor's asymmetry, from 0 to 1, and near 1 the sign of C_Q means little. Q is 2.85783 for ²H, −25.58 for ¹⁷O, 772 for ¹¹⁵In, 107 for ⁷¹Ga and 122 for ⁶⁷Zn, in mb (Pyykkö, Mol. Phys. 116, 1328, 2018), the last good to 8%. The cores are frozen, so their polarisation is left out. The atoms described are any H, any hydroxyl's O, the nearest metal to any H on metal and, where electrons are trapped, the nearby metal or pair of metals whose spheres gain most s electrons in r²SCAN. Beside an H, those must also match the metals that hold the electrons in our DFT code. If that leaves no O or no metal, the most changed one is added, which is that within 4 Å whose 1s level the defect moves most, up or down. In, Ga and Zn count as bonded to O within 2.65, 2.35 and 2.5 Å, and to H within 2.45, 2.2 and 2.25, and H to O within 1.3.", "film's_making": "The film is modelled by 8 cubic, periodic and stoichiometric cells of 180 atoms, with no surface and no hydrogen of their own. A learned potential cooled each from a melt, at 10 K/ps from 1,900 to 700 K, at no pressure. r²SCAN relaxed the cells to zero pressure, though a cube keeps a shear stress of about 1 GPa, and aged them: it put a vacancy (neutral, and +2) or a proton at each O, or a hydride beside each metal atom, relaxed, undid that and relaxed again, and kept any form that was over 0.04 eV lower with no O–O or metal–metal bond. A wider search can still find lower ones. A sputtered or ALD film isn't made so, and its structure may differ.", "known_errors": "Against PySCF's r²SCAN with all electrons in 11 small molecules, the gradients at In, Ga and Zn were on average 10 to 12% too small with the usual potentials, and 2 to 4% with semicore ones, which free the next s and p shells. With either they were about 4% too small at O, and 3% too large at H. In four cells of amorphous InGaZnO₄, semicore potentials raised In's by 10%, Ga's by 9% and Zn's by 4%. No value here is corrected for that. In five defects' cells with the usual potentials, a cutoff of 600 eV or four k-points moved an element's in r²SCAN by under 1% on average. No larger cell was tried, and no second code has repeated a film.", "lab_check": "Against seven measured couplings of Zn, Ga and O in crystalline oxides and hydroxides, r²SCAN's median miss was 20%, which misses our bar of 15%, LAK's 20% and HSE06's 18%. r²SCAN's were 20 to 26% too small at three Ga, 43% at the one Zn, and up to 17% too large at three O. With semicore potentials, which we tried afterwards, its median miss was 18%. We found none at In or H, or in a film.", "series": "Quadrupole couplings: oxygen vacancies in amorphous In–Ga oxide (In:Ga = 1:5)", "cell": {"name": "cell 3, site 95", "atoms_with_no_defect": "In12 Ga60 O108", "side_Å": 13.06, "film's_density_g/cm³": 5.5}, "charge": "0", "metals_about_the_vacant_site_in_the_perfect_film": "Ga3", "atoms_within_4_Å_of_the_defect_or_described_below,_by_their_numbers_in_this_cell,_xyz_in_Å": "the vacant site: 0.00 0.00 0.00; Ga 39: -0.70 1.24 -0.41; Ga 30: 1.31 0.04 0.83; O 86: -1.91 -0.42 0.51; Ga 22: -0.96 -1.75 -0.47; O 172: 0.51 -1.90 -1.73; O 104: 0.88 -0.93 2.41; O 173: 2.75 -0.89 -0.06; O 79: -1.31 2.51 0.88; O 128: -2.20 0.95 -1.83; O 147: -0.05 2.55 -1.69; O 139: 1.78 0.50 -2.51; Ga 41: 2.31 -1.44 -1.80; O 114: 2.73 1.21 1.31; O 99: -0.88 -3.07 0.80; Ga 68: -0.31 -2.39 2.43; O 124: -1.87 -2.16 -2.01; Ga 55: -3.34 -0.04 1.69", "nuclei": [{"nucleus": "¹⁷O of atom 172", "is": "the most changed O within 4 Å", "neighbours_(and_how_many_O_each_metal_has)": "Ga at 1.85 Å (5 O), Ga at 1.88 Å (5 O), Ga at 1.94 Å (4 O)", "from_the_defect_Å": 2.62, "in_the_perfect_film": "Ga at 1.83 Å (5 O), Ga at 1.83 Å (5 O), Ga at 2.04 Å (5 O)", "moved_from_there_Å": 0.13, "in_the_perfect_film_in_r²SCAN": {"C_Q_MHz": 5.5, "η": 0.23}, "C_Q_MHz": {"r²SCAN": 5.96, "LAK": 5.57, "HSE06": 6.2}, "η": {"r²SCAN": 0.42, "LAK": 0.46, "HSE06": 0.39}}, {"nucleus": "⁷¹Ga of atom 30", "is": "a metal with a share of the trapped electrons", "neighbours": "O at 1.90, 1.90 and 1.94 Å; nearest metal Ga at 2.65 Å", "from_the_defect_Å": 1.55, "in_the_perfect_film": "O at 1.82, 1.84, 1.85 and 1.87 Å; nearest metal Ga at 2.88 Å", "moved_from_there_Å": 0.37, "s_electrons_gained_in_r²SCAN": 0.1, "in_the_perfect_film_in_r²SCAN": {"C_Q_MHz": -15.4, "η": 0.97}, "C_Q_MHz": {"r²SCAN": -17.4, "LAK": -18.9, "HSE06": -18.4}, "η": {"r²SCAN": 0.96, "LAK": 0.9, "HSE06": 0.94}}, {"nucleus": "⁷¹Ga of atom 39", "is": "a metal with a share of the trapped electrons", "neighbours": "O at 1.91, 1.94, 2.09 and 2.25 Å; nearest metal Ga at 2.65 Å", "from_the_defect_Å": 1.48, "in_the_perfect_film": "O at 1.82, 1.84, 1.87 and 1.90 Å; nearest metal Ga at 2.94 Å", "moved_from_there_Å": 0.39, "s_electrons_gained_in_r²SCAN": 0.05, "in_the_perfect_film_in_r²SCAN": {"C_Q_MHz": 10.8, "η": 0.87}, "C_Q_MHz": {"r²SCAN": -14.2, "LAK": -15.5, "HSE06": -14.9}, "η": {"r²SCAN": 0.95, "LAK": 0.88, "HSE06": 0.93}}], "other_atoms_within_4_Å": {"columns": "the atom (and its neighbours), its distance from the defect in Å, C_Q in MHz in the perfect film in r²SCAN, the same here in r²SCAN, LAK and HSE06, and η here in r²SCAN", "rows": ["O 86 (Ga3) 2.02 5.09 -6.48 -6.26 -6.65 0.68", "Ga 22 (4 O, was 5 O) 2.05 12.1 20.4 20.6 20.9 0.97", "O 104 (Ga3) 2.73 4.99 5.38 4.95 5.62 0.36", "O 173 (Ga3, was InGa3) 2.89 2.93 2.97 2.77 3.08 0.11", "O 79 (Ga3) 2.97 5.37 5.52 5.19 5.67 0.20", "O 128 (Ga3) 3.02 6.60 6.65 6.34 6.79 0.28", "O 147 (InGa2) 3.05 -3.63 3.69 3.51 3.79 0.91", "O 139 (Ga3) 3.12 5.68 5.52 5.31 5.61 0.63", "Ga 41 (5 O) 3.26 -19.9 -16.1 -16.3 -16.8 0.46", "O 114 (Ga3) 3.26 5.44 5.05 4.63 5.29 0.30", "O 99 (InGa2) 3.29 5.34 5.16 4.92 5.29 0.26", "Ga 68 (4 O) 3.42 -23.7 -20.0 -19.9 -20.8 0.57", "O 124 (Ga3) 3.49 4.84 4.83 4.47 5.03 0.18", "Ga 55 (4 O) 3.75 -23.7 -23.8 23.9 -24.6 1.00"]}, "run_times": ["r²SCAN ground state, with core levels and field gradients, in VASP, 2 runs (179 to 180 atoms): 642 to 650 s each on 16 vCPUs (Intel Xeon).", "LAK ground state, with core levels and field gradients, in VASP (179 atoms): 584 s on 16 vCPUs (Intel Xeon).", "HSE06 ground state, with core levels and field gradients, in VASP (179 atoms): 3,247 s on 16 vCPUs (AMD EPYC)."]}